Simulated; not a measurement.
{"formula": "Hf2Co2Ir2ZnAl", "space_group": "P-4m2", "property": "plasma frequency and Fermi velocity", "method": {"name": "r²SCAN", "program": "The DFT code and BoltzTraP2 26.3.1", "known_error": "In our tests on 28 metals, its plasma frequencies missed the measured ones by 13% in the median and were mostly too high, most of all in the magnets Fe and FeSn, at 1.7 and 2.6 times the measured."}, "notes": ["BoltzTraP2 interpolated the bands from 164 irreducible k-points. The sums over the Fermi surface are at 300 K, without spin–orbit coupling, averaged over magnetic domains. The plasma frequency is Drude's, unscreened. All electrons are taken to have one mean free path λ, which isn't calculated. Correlations that make electrons heavier are left out.", "These are the figures of the magnetic order that is given, and can change much with that order.", "The remaining notes are on the crystal's structure and ground state.", "r²SCAN puts the magnetic metals Cr, Fe and Co too low in energy beside many of their compounds, so one that has been made can seem unstable, most of all where that element is among its competing phases.", "r²SCAN can give a metal moments that are too large, or that the real one lacks, and can choose the wrong order."], "values": {"plasma_frequency_eV": 3.85, "rms_fermi_velocity_1e5_m_per_s": 5.91, "resistivity_times_mean_free_path_1e-16_ohm_m2": 20.4, "lowest_plasma_frequency_eV": 3.82, "highest_plasma_frequency_eV": 3.91, "resistivity_times_mean_free_path_along_best_axis_1e-16_ohm_m2": 20.4, "resistivity_times_mean_free_path_along_worst_axis_1e-16_ohm_m2": 20.4}, "structure": {"cell": {"a": 4.37, "c": 6.177}, "sites": [["Hf", "1a", 0, 0, 0], ["Hf", "1c", 0.5, 0.5, 0.5], ["Co", "2g", 0, 0.5, 0.2508], ["Ir", "2g", 0, 0.5, 0.7445], ["Zn", "1b", 0.5, 0.5, 0], ["Al", "1d", 0, 0, 0.5]], "relaxed_in": "r²SCAN", "starting_structure": "a calculated one from the Open Quantum Materials Database"}, "ground_state": {"method": "r²SCAN", "program": "dft", "energy_above_hull_meV_per_atom": 35, "magnetic_order": "antiferromagnetic"}, "notes_on_the_results": {"notes": ["The plasma frequency is 3.82 eV in the ab plane and 3.91 along c, with a root mean square of 3.85. On their own k-mesh, these sums have 0.24 states per eV and atom at the Fermi level."]}, "run_times": {"this_property": ["r²SCAN single point with band energies, 3 runs (16 atoms, 400 k-points, spin-polarised): from 72 s (bands at 75 k-points) to 2.7 min (bands at 320 k-points) on 16 vCPUs (AMD EPYC), summing to 5.3 min.", "BoltzTraP2, band interpolation and Boltzmann transport, 2 runs (16 atoms, 16 bands): 9 s (75 irreducible k-points) and 9 s (164 irreducible k-points) on 4 vCPUs (AMD EPYC).", "Together these used 86 vCPU-minutes."]}}